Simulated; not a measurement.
{"formula": "Sc2O3", "space_group": "Pnma", "property": "lattice thermal conductivity", "of": {"temperature_K": 600}, "method": {"name": "the phonons' Boltzmann equation with three-phonon, four-phonon and isotope scattering, and wave-like tunnelling between branches, on forces from r²SCAN", "program": "The DFT code, phono3py 4.13 and FourPhonon 1.3, with our own scripts for the force constants", "known_error": "In our tests near 300 K, some in PBEsol, crystals that were too anharmonic for this method or had imaginary modes came out at 0.3 to 4 times the measured value."}, "notes": ["An element's sites are numbered in the order in which the structure lists them.", "Wavevectors q are in the reciprocal axes of the conventional cell.", "The remaining notes are on the crystal's structure and ground state.", "The gap in r²SCAN is typically 20 to 30% too narrow, by our tests."], "caution": "Some of these results are doubtful; see the notes after them.", "values": {"conductivity_W_per_m_K": null}, "structure": {"cell": {"a": 5.613, "b": 3.049, "c": 12.067}, "sites": [["Sc", "4c", 0.1781, 0.25, 0.1984], ["Sc", "4c", 0.2605, 0.25, 0.951], ["O", "4c", 0.026, 0.25, 0.3948], ["O", "4c", 0.1353, 0.25, 0.7797], ["O", "4c", 0.3647, 0.25, 0.5646]], "relaxed_in": "r²SCAN", "starting_structure": "a calculated one from the Materials Cloud three-dimensional crystals database, as copied in the data set Massive Atomic Diversity"}, "ground_state": {"method": "r²SCAN", "program": "dft", "energy_above_hull_meV_per_atom": 151, "magnetic_order": "none"}, "notes_on_the_results": {"notes": ["The conductivity isn't settled, since at 600 K the calculated widths of its phonons are on average 8.2% of their frequencies, and we trust this perturbation theory only up to 8%. The fitted force constants give no imaginary phonon.", "The solution itself came to 2.63 W/(m K), as a mean over directions. That and the figures below may be far off, and count as no values. In our tests, crystals that were too anharmonic mostly came out at 0.4 to 0.9 times their measured conductivities, but CuI at 4 times. The force constants were fitted to the forces in 70 randomly displaced supercells, with Born charges found by perturbation theory with r²SCAN.", "By direction, the solution came to 2.34 W/(m K) along a, 3.65 along b and 1.91 along c.", "The heat capacity is 3.73 MJ/(m³ K). In displacements as large as classical thermal motion's, the cubic forces are 17% of the harmonic ones. The strongest bonds set that figure, which says little of a loosely held atom. Over all the modes, most of which carry little heat, the phonons' widths are on average 8.2% of their frequencies. Four-phonon collisions make 24% of the scattering of those that carry the heat.", "Half of the heat is carried by phonons below 172 cm⁻¹, and nine tenths below 438, in a spectrum that reaches 714. Half is carried by free paths of over 1.1 nm, in modes that hold 3.9% of the heat capacity. Half is carried by phonons that are faster than 3.5 km/s, and half by those that live longer than 0.32 ps. These medians follow whichever modes still carry the heat, so more scattering can raise them.", "By frequency, in steps of 100 cm⁻¹ from zero, the shares of the heat are 35, 20, 23, 10, 6 and 3%, with 4% above 600. By branch, counted from the lowest at each wavevector, the first 6 carry 11, 12, 12, 3, 4 and 2%, and the other 54 together 55%.", "These are the 8 modes with the largest shares of the heat on this mesh of 315 wavevectors, each with its number of equivalent wavevectors, its frequency, speed and lifetime, and their joint share: branch 3 at q = (1/7, 0, 0), ×2, 70 cm⁻¹, 8.2 km/s, 2.9 ps, 3.2%; branch 2 at q = (0, 1/15, 0), ×2, 31 cm⁻¹, 4.3 km/s, 12 ps, 3.0%; branch 2 at q = (1/7, 1/15, 0), ×4, 59 cm⁻¹, 5.2 km/s, 3.2 ps, 2.3%; branch 3 at q = (0, 1/15, 0), ×2, 71 cm⁻¹, 8.8 km/s, 2.2 ps, 2.3%; branch 1 at q = (1/7, 0, 0), ×2, 34 cm⁻¹, 3.8 km/s, 7.8 ps, 1.9%; branch 1 at q = (0, 0, 1/3), ×2, 36 cm⁻¹, 3.8 km/s, 6.4 ps, 1.8%; branch 3 at q = (2/7, 1/15, 1/3), ×8, 95 cm⁻¹, 5.6 km/s, 1.1 ps, 1.5%; branch 2 at q = (1/7, 0, 1/3), ×4, 49 cm⁻¹, 3.7 km/s, 3.5 ps, 1.5%. The modes nearest Γ also stand for the longer waves that the mesh misses, so their shares, and those of the lowest frequencies, depend on the mesh. The four-phonon rates are sampled at random, so the lifetime and share of a mode that is scattered mostly that way can be far off.", "It would be 24% higher without four-phonon scattering, the same with one isotope of each element, and 1% lower by relaxation times, which treat every collision as resisting the flow. Tunnelling between modes gives 45% of it, or 1.2 W/(m K), which is left out of the shares of the heat above. Our own correction for the longest sound waves, which phono3py's mesh samples poorly, gives 5% of the conductivity. In grains of 100 nm, whose walls scatter every phonon, it is 2.54 W/(m K), or 97% as much. Of the heat in those grains, tunnelling aside, half is carried below 189 cm⁻¹ and nine tenths below 449, and the lowest three branches carry 32%. With the bulk crystal's tunnelling, the conductivity within such a grain is 2.24 W/(m K) along a, 3.52 along b and 1.87 along c. Tunnelling isn't calculated again for the mean values without four-phonon scattering, with one isotope of each element and in grains, but is held at 1.2 W/(m K).", "By the fitted force constants, the lowest optical mode at Γ is 93 cm⁻¹, moving the atoms mostly along b, with 72% of its kinetic energy on Sc (53% on Sc1 and 18% on Sc2) and 28% on O (16% on O3); and the lowest mode of the waves that double the cell, at q = (0, 0, 1/2), is 53 cm⁻¹, moving the atoms mostly along b, with 67% of its kinetic energy on Sc (37% on Sc1 and 30% on Sc2) and 33% on O (12% on O3 and 11% on O2).", "At 600 K its phonons are strongly damped. Heat then also shifts their frequencies, which is left out, and can change the value by a third or more.", "A separate calculation of its harmonic spectrum, by frozen waves, found no imaginary mode at its own wavevectors.", "The remaining notes are on the crystal's structure and ground state.", "The crystal lies 151 meV per atom above another structure of this formula, a measured one (COD 4501808) in space group Ia-3."]}, "run_times": {"this_property": ["Drawing of randomly displaced supercells: 2 s on 4 vCPUs (AMD EPYC).", "r²SCAN single point, 50 runs: from 10 s (60 atoms, 4 k-points) to 88 s (100 atoms, 2×2×2 k-mesh) on 4 vCPUs, summing to 24 min.", "r²SCAN single point, 24 runs: from 7 s (80 atoms, 4 k-points) to 26 s (100 atoms, 4 k-points) on 16 vCPUs, summing to 5.6 min.", "r²SCAN DFPT permittivity and Born charges with their ground state (20 atoms, 80 k-points, further k-points of its own for the field's response): 27 s on 16 vCPUs (Intel Xeon).", "phono3py and FourPhonon, phonon Boltzmann transport with three-phonon scattering and randomly sampled four-phonon processes, after a fit of force constants to given forces (20 atoms, 315 three-phonon q-points): 4.0 min on 16 vCPUs (Intel Xeon).", "Together these used 4.3 vCPU-hours."]}}